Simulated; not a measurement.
{"formula": "La7AsBr12", "space_group": "R-3", "property": "electric field gradients and quadrupole couplings", "method": {"name": "r²SCAN+rVV10", "program": "dft", "known_error": "In our tests on 74 crystals, 83 quadrupole couplings of various elements lay typically 10% from the measured ones, and within 25% four times in five, though small ones can be far off."}, "notes": ["The gradients are for atoms at rest. Vzz is the tensor's principal value of largest size. A coupling is the size of eQVzz/h, for the isotope's tabulated quadrupole moment Q (Stone, IAEA, INDC(NDS)-0833, 2021). A site's number counts its element's sites in the structure's order."], "caution": "Some of these results are doubtful; see the notes after them.", "structure": {"cell": {"a": 15.298, "c": 10.243}, "sites": [["La", "3a", 0, 0, 0], ["La", "18f", 0.0488, 0.1719, 0.3408], ["As", "3b", 0, 0, 0.5], ["Br", "18f", 0.0221, 0.5899, 0.1684], ["Br", "18f", 0.0521, 0.1857, 0.8425]], "relaxed_in": "r²SCAN+rVV10", "starting_structure": "a calculated one from the Alexandria database"}, "values": {"sites": {"La1": {"Vzz_1e21_V_per_m2": 1.1, "asymmetry": 0.0, "isotope": "139La", "quadrupole_coupling_size_MHz": 5.5, "highest_NQR_line_MHz": 1.18}, "La2": {"Vzz_1e21_V_per_m2": -7.27, "asymmetry": 0.18, "isotope": "139La", "quadrupole_coupling_size_MHz": 36.2, "highest_NQR_line_MHz": 7.73}, "As": {"Vzz_1e21_V_per_m2": 1.05, "asymmetry": 0.0, "isotope": "75As", "quadrupole_coupling_size_MHz": 7.92, "highest_NQR_line_MHz": 3.96}, "Br1": {"Vzz_1e21_V_per_m2": -8.17, "asymmetry": 0.8, "Vzz_axis": "at 89° to its shortest bond (to La)", "isotope": "79Br", "quadrupole_coupling_size_MHz": 61.0, "highest_NQR_line_MHz": 33.6}, "Br2": {"Vzz_1e21_V_per_m2": 1.79, "asymmetry": 0.74, "Vzz_axis": "towards a neighbouring La", "isotope": "79Br", "quadrupole_coupling_size_MHz": 13.3, "highest_NQR_line_MHz": 7.24}}}, "ground_state": {"method": "r²SCAN+rVV10", "program": "dft", "energy_above_hull_meV_per_atom": 38, "magnetic_order": "none"}, "notes_on_the_results": {"notes": ["By Löwdin's projections, Br1's p orbital along the axis of Vzz holds 1.87 electrons, and the two across it 1.75 each on average; Br2's p orbital along the axis of Vzz holds 1.77 electrons, and the two across it 1.78 each on average. These counts move charge from anions to cations, so they compare only between sites with like neighbours, and to about 0.03 electron. In our tests an imbalance of under 0.2 electron followed the gradient poorly.", "At La1, La2 and As, a coarser mesh of k-points may change the gradient by up to a quarter, or by 0.04 × 10²¹ V/m² where it is small.", "Where the asymmetry is near 1, Vzz's sign and axis say little."]}, "run_times": {"this_property": ["r²SCAN+rVV10 single point with electric field gradients, 2 runs (20 atoms): 40 s (162 k-points) and 59 s (7×7×7 k-mesh) on 16 vCPUs (Intel Xeon).", "r²SCAN+rVV10 single point (20 atoms, 162 k-points): 46 s on 16 vCPUs (Intel Xeon).", "Together these used 39 vCPU-minutes."]}}